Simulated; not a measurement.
{"formula": "CePd2Si2", "space_group": "I4/mmm", "property": "magnetic ground state among collinear orders", "method": {"name": "r²SCAN", "program": "dft", "known_error": "On compounds of Ce, Yb and the actinides in our tests, it told rightly whether a magnet has a net moment or is an antiferromagnet in 29 of 41, and gave moments to 30 of 43 that have no magnetic order."}, "notes": ["The moments are spins alone, and a site's is that within a sphere whose radius is about 0.4 of its atom's shortest bond.", "r²SCAN leaves the 4f electron of trivalent Ce at the Fermi level, which can make an insulator a metal. A partly filled 4f shell has several states in r²SCAN, and a calculation can end in one that is up to 0.1 eV per atom above the lowest.", "r²SCAN can give a metal moments that are too large, or that the real one lacks, and can choose the wrong order.", "The moment on Ce is the spin alone, without the orbital moment, which opposes the spin and is usually larger."], "caution": "Some of these results are doubtful; see the notes after them.", "structure": {"cell": {"a": 4.232, "c": 9.909}, "sites": [["Ce", "2a", 0, 0, 0], ["Pd", "4d", 0, 0.5, 0.25], ["Si", "4e", 0, 0, 0.3809]], "relaxed_in": "r²SCAN", "starting_structure": "a calculated one from the Materials Project"}, "values": {"magnetic_order": "antiferromagnetic", "kind_of_order_is_decided_in_this_method": true, "net_moment_μB_per_formula_unit": 0.0, "site_moments_μB": {"Ce": [0.85, -0.85]}, "list_of_orders": [{"order": "the ground state's order (spins opposed in all of the Ce–Ce pairs at 4.23 Å and half at 5.79 Å)", "energy_meV_per_magnetic_atom": -4.1}, {"order": "spins opposed in half of the Ce–Ce pairs at 4.23 Å and half at 5.79 Å", "energy_meV_per_magnetic_atom": -3.2}, {"order": "spins opposed in none of the Ce–Ce pairs at 4.23 Å and all at 5.79 Å", "energy_meV_per_magnetic_atom": -2.3}, {"order": "parallel spins", "energy_meV_per_magnetic_atom": 0}]}, "measured": ["The measured magnetic order is antiferromagnetic, k = (1/2, 1/2, 0), at low temperature (quoted by Knafo et al., arXiv:cond-mat/0302487, 2003).", "The measured ordered moment of its Ce atoms is 0.62 μB (quoted by Maurya et al., arXiv:1307.5662, 2013). In Ce the orbital moment opposes the spin and is often the larger, so the measured moment can't be compared with a calculated spin, and any nearness of the two is chance.", "A real order can be non-collinear, or repeat over a longer distance than any of the few arrangements that are calculated.", "An ordered moment that is measured by neutrons includes the orbital part, and in an antiferromagnet is lowered by zero-point fluctuations of the spins, while a calculated one is the spin within a sphere."], "ground_state": {"method": "r²SCAN", "program": "dft", "energy_above_hull_meV_per_atom": 0}, "notes_on_the_results": {"notes": ["By their coarse meshes of k-points, the list's energies can be several meV off.", "Learned potentials relaxed some other structures of this formula and put them higher, and DFT didn't calculate them, so one may still be lower.", "Spins are opposed in all of the Ce–Ce pairs at 4.23 Å and in half at 5.79 Å. The spins form alternating (110) layers, 3.0 Å apart.", "This is the lowest state found from five collinear starts. The list's distances and energies, per Ce, are from rougher runs with fewer k-points, on the structure relaxed from parallel spins. With the full k-points, and relaxed only where that promised a gain, this state lies 7.7 meV per Ce below parallel spins. Relaxing this order promised next to no gain, so its structure is the one to which the parallel start relaxed. The list leaves out the state without moments, which lies at +128."]}}